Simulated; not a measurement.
{"fragment": "CHCHC", "formula": "C3H2", "face": "RuAl(100)", "about": "Part of a network of reactions for the thermal atomic layer deposition of RuAl on itself. The slab was cut from the crystal at rev-vdW-DF2's lattice (a = 2.993 Å), and is 8.8 Å thick, with its lowest 57% of atoms held and Al outermost. In rev-vdW-DF2 it had the lowest surface energy of 8 endings of 5 low-index faces that aren't polar, each in its smallest cell, at chemical potentials midway between those of the film's equilibria with its two neighbouring solids. In rev-vdW-DF2's tests of this slab with Cl, CO and an adatom, a finer k-mesh than the energies' moved an energy of adsorption by up to 0.02 eV (0.9%), a wider cell (where the site was the same) by 0.02 eV (0.9%), and more held layers by 0.02 eV (1.2%), where the percentages are of those energies' mean size.", "method": "Plane-wave PAW DFT. rev-vdW-DF2 made the structures and vibrations, from starts that learned potentials proposed, and r²SCAN+rVV10, optB88-vdW and RPBE are single points on those structures. optB88-vdW is close kin to rev-vdW-DF2, so their agreement shows little, and RPBE has no dispersion, so it binds large fragments too weakly. A star marks what is adsorbed. Each fragment is alone in its cell on a clean face, where a film that grows is crowded and rough. Energies are electronic, with no zero-point energy unless they say so. The slab is Al48Ru36, with its lowest 48 atoms held, in a cell of 1.07 nm² by 25 Å, with a dipole correction. Its k-mesh is 2×2 shifted for structures and 3×3 for energies, which are extrapolated from a Gaussian smearing of 0.2 eV. Each energy had a search for lower electronic states. rev-vdW-DF2's also tested for a magnet, and the other methods have spin only where it found one. Free molecules and solids were relaxed in rev-vdW-DF2 too, in cells and meshes of their own, and each method has one cutoff for them and the slab. Atoms count as bonded within 1.22 times the sum of their covalent radii plus 0.1 Å, and hollows of different stacking aren't told apart. Wavenumbers are with the slab held still, so by the reduced mass the stretch of a bond to one of its atoms is too low, by up to about half where that atom is much the lighter.", "search": "The learned potential PET-MAD relaxed 112 starts, which were made by docking it at random sites. It then tried 64 changes to the lowest. Another learned potential relaxed 144 more starts. DFT relaxed 5 of the proposed structures.", "known_errors": ["Against 9 binding energies of H, O and small molecules on Ru, Rh and Ir, derived from measurements, the mean absolute error was 0.33 eV (29% of the mean size) in rev-vdW-DF2, 0.49 (43%) in r²SCAN+rVV10, 0.33 (29%) in optB88-vdW and 0.29 (25%) in RPBE. In rev-vdW-DF2, all of them were too strong. RPBE's error is mostly that of NH₃ and two alkanes, which it binds too weakly or not at all. In rev-vdW-DF2, 7 differences between them of over 0.2 eV (0.61 on average) were 25% off, and 100% had the right sign. So rev-vdW-DF2 missed our pass mark (0.2 eV and 25%, with differences under 50% off and 85% right in sign). Trends between faces are barely tested. No measured case had a halogen, a precursor or a large ligand, or was on Mo or a compound.", "A random 75 early fragments were searched again, about three times as hard and from another seed. In rev-vdW-DF2 that found a state over 0.1 eV lower (3% of a mean formation energy) in 6 of them, by at most 0.8 eV. The larger ones among them had had about 50 to 65 starts on PET-MAD, where later ones have 112."], "first_starts_that_became_something_else_on_PET-MAD": {"cyclo[CCHCH]*": 16, "CHCCH*": 3, "CHCC* + H*": 1}, "formation_energy_eV": {"reaction": "3 CH4(g) → CHCHC* + 5 H2(g)", "rev-vdW-DF2": 4.24, "r²SCAN+rVV10": 4.89, "optB88-vdW": 4.11, "RPBE": 5.03, "range": "0.92 eV, 20% of their mean size (0.78 eV without RPBE)", "signs": "agree"}, "in_rev-vdW-DF2": {"bonded": "C to 2 Al and 1 Ru; C to 2 Al", "bonds_to_the_slab_Å": {"C1–Al(s)": [1.95, 1.95], "C1–Ru(s)": [2.52], "C4–Al(s)": [2.11, 2.11]}, "own_bonds_Å": {"C1–C2": 1.4, "C2–H3": 1.1, "C2–C4": 1.4, "C4–H5": 1.1}, "bader_charge_e": -2.51, "bader_charges_e": {"C1": -1.44, "C2": -0.06, "H3": 0.03, "C4": -1.02, "H5": -0.02}, "work_function_eV": {"clean": 3.36, "with_it": 3.65}, "d_band_centre_of_the_bonded_atoms_when_clean_eV": -1.24, "largest_move_of_a_slab_atom_Å": 0.23, "wavenumbers_cm-1": "176 226 247 308 408 528 653 826 920 1019 1165 1234 1361 2921 2960", "poses_and_their_eV_above_it_on_the_structures_mesh": [["C to 2 Al and 1 Ru; C to 2 Al", 0.0], ["C to 2 Al and 1 Ru; C to 2 Al", 0.06], ["C to 4 Al and 1 Ru; C to 2 Al; C to 2 Al and 1 Ru", 0.3]], "structure_Å": "C1 0.00 0.00 1.14; C2 -0.84 0.56 2.12; H3 -0.57 0.38 3.18; C4 -1.97 1.31 1.79; H5 -2.58 1.72 2.61; Ru(s) -0.64 0.42 -1.25; Al(s) -0.16 -1.66 0.12; Al(s) 1.47 0.78 0.12; Al(s) -1.20 2.43 0.17; Al(s) -2.70 0.17 0.17"}, "run_times": ["a search for a fragment's poses with the learned potential PET-MAD (89 atoms): 347 s on 16 vCPUs (AMD EPYC).", "relaxations with a learned potential, and not DFT (89 atoms): 8 s on one shared H100.", "rev-vdW-DF2 relaxation of a slab, 6 runs (84 to 89 atoms): 28 to 133 s each on 16 vCPUs (AMD EPYC).", "rev-vdW-DF2 single point on a slab, with a search for lower electronic states, 3 runs (84 to 89 atoms): 19 to 316 s each on 16 vCPUs (AMD EPYC).", "r²SCAN+rVV10 single point on a slab, with a search for lower electronic states, 2 runs (84 to 89 atoms): 89 to 180 s each on 16 vCPUs (AMD EPYC).", "optB88-vdW single point on a slab, with a search for lower electronic states, 2 runs (84 to 89 atoms): 42 to 72 s each on 16 vCPUs (AMD EPYC).", "RPBE single point on a slab, with a search for lower electronic states, 2 runs (84 to 89 atoms): 21 to 44 s each on 16 vCPUs (AMD EPYC).", "rev-vdW-DF2 force constants of an adsorbate by finite differences in the DFT code (89 atoms): 495 s on 16 vCPUs (AMD EPYC)."]}